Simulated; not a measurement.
{"formula": "TlSe", "space_group": "I4/mcm", "property": "the gap in a hybrid whose share of exact exchange follows the crystal's screening", "method": {"name": "a dielectric-dependent hybrid, starting from the crystal as relaxed in r²SCAN+rVV10", "program": "dft", "run_in": "DD-r²SCANH", "by_quantity": ["band gap: DD-r²SCANH; without spin–orbit coupling, which may invert its bands"], "in_general": "DD-r²SCANH is r²SCAN with a share 1/ε∞ of exact exchange at every range. Elements beyond Ni bring spin–orbit coupling, except beside some lanthanides. Zero-point motion, narrowing wide gaps by up to 1 eV, is omitted. Allowing for both, over 39 solids (Riemelmoser et al., 2026, Nat. Commun. 17, 8323) its mean error was 0.1 eV for gaps under 4.5 eV and 0.4 above. HSE06 rivals it only below 2 eV. The DFT code gives the permittivity and the levels, and our own scripts find the band edges among them.", "caveats": ["This hybrid has no fitted number, but its authors chose r²SCAN as its base by agreement with measured band gaps, and this crystal may have been among those compared."]}, "caution": "Some of these results are doubtful; see the notes after them.", "values": {"band_gap_by_DD-r²SCANH_in_eV": null, "excess_of_the_least_direct_gap_over_the_band_gap_by_DD-r²SCANH_in_eV": null, "electronic_permittivity_by_r²SCAN": 10.74}, "structure": {"cell": {"a": 8.023, "c": 7.027}, "sites": [["Tl", "4a", 0, 0, 0.25], ["Tl", "4b", 0, 0.5, 0.25], ["Se", "8h", 0.1802, 0.6802, 0]], "relaxed_in": "r²SCAN+rVV10", "starting_structure": "a measured one from the Crystallography Open Database"}, "notes_on_the_results": {"notes": ["The DFT code calculated the crystal as relaxed in r²SCAN+rVV10, with no atom moved, in the dielectric-dependent hybrid DD-r²SCANH, which here is r²SCAN with 9.3% exact exchange at every range.", "That share is the inverse of the electronic permittivity, which by perturbation theory in r²SCAN is 10.7, the mean of the principal values 10.0, 10.0 and 12.1.", "Band gap in DD-r²SCANH, without spin–orbit coupling: 0.55 eV, indirect, from the zone-boundary point k = (1, 0, 0) to a point near k = (0.5, 0.5, 0.26). The least direct gap is 1.22 eV, at a point near k = (0, 0, 0.86). Here k is in the reciprocal axes of the conventional cell.", "The gap with the coupling isn't given. The coupling leaves r²SCAN with a gap of only 0.13 eV, so this calculation can't rule out that it inverts the bands, which this hybrid would misjudge."]}, "run_times": {"this_calculation": ["r²SCAN DFPT permittivity and Born charges with their ground state (8 atoms, 5×5×5 k-mesh, 6×6×6 k-mesh for the field's response in a reduced basis): 2.1 min on 16 vCPUs (AMD EPYC).", "r²SCAN-based global hybrid single point (8 atoms, 4×4×4 k-mesh): 27 s on 16 vCPUs (AMD EPYC).", "r²SCAN-based global hybrid single point with band energies (8 atoms, 4×4×4 k-mesh, bands at 3 k-points): 42 s on 16 vCPUs (AMD EPYC).", "r²SCAN+SOC single point with band energies (8 atoms, 45 k-points, with a search for the band edges over many further k-points): 2.2 min on 16 vCPUs (AMD EPYC).", "Together these used 89 vCPU-minutes."]}}